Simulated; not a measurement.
{"formula": "La4MgRu", "space_group": "F-43m", "property": "electron–phonon coupling and superconductivity", "method": {"name": "An attempt at harmonic phonons and their coupling to the electrons by linear response in r²SCAN, without spin–orbit coupling", "program": "dft", "known_error": "In our tests, several metals that have been made had an imaginary phonon in PBEsol, and of the 48 that didn't, three had one in r²SCAN."}, "values": {"electron_phonon_coupling_lambda": null, "superconducting_temperature_K": null}, "structure": {"cell": {"a": 14.325}, "sites": [["La", "16e", 0.0939, 0.0939, 0.0939], ["La", "24f", 0.3095, 0, 0], ["La", "24g", 0.5634, 0.25, 0.25], ["Mg", "16e", 0.3275, 0.3275, 0.3275], ["Ru", "16e", 0.8858, 0.8858, 0.8858]], "relaxed_in": "r²SCAN", "starting_structure": "a calculated one from the Materials Project"}, "ground_state": {"method": "r²SCAN", "program": "dft", "energy_above_hull_meV_per_atom": 0, "magnetic_order": "none"}, "notes_on_the_results": {"notes": ["No value is given. In r²SCAN it has an imaginary harmonic phonon, of 3.3i meV at Γ. The crystal may distort, or be held by its atoms' own motion, or the functional may be wrong. A mode this small can also come from too few k-points. Over the three modes of that frequency, Ru has 59% of the atoms' mean square displacement and La 41%. Of the mean square motion between Ru and its nearest neighbours (La), 46% is along the bonds and the rest across them."]}, "run_times": {"this_property": ["r²SCAN single point (24 atoms, 16 k-points): 19 s on 4 vCPUs (Intel Xeon).", "r²SCAN single point (24 atoms, 5×5×5 k-mesh): 17 s on 16 vCPUs (AMD EPYC).", "r²SCAN relaxation (24 atoms, 4×4×4 k-mesh, 2 steps): 16 s on 16 vCPUs (AMD EPYC).", "r²SCAN DFPT electron–phonon coupling with its ground state, Boltzmann resistivity and Eliashberg equations, stopped early after an imaginary phonon (24 atoms, 32 k-points, 4-point q-mesh): 4.9 min on 60 vCPUs (Intel Xeon).", "Together these used 5.1 vCPU-hours."]}}